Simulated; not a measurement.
{"formula": "RbGeI2Br", "space_group": "Cm", "property": "effective masses", "method": {"name": "r²SCAN+rVV10 without spin–orbit coupling or phonons, as the bare bands' conductivity masses, averaged over each edge's carriers at 300 K", "program": "The DFT code and BoltzTraP2 26.3.1", "known_error": "In our tests against HSE06 with spin–orbit coupling, r²SCAN's mean masses were 8% off for the electrons of 12 semiconductors and 13% off for the holes of nine, which were mostly too light."}, "notes": ["A carrier's mass is the harmonic mean over directions.", "The distance to the next band is the least at one k-point, among the states within 0.1 eV of the edge.", "Spin–orbit coupling on its heavy atoms can change the masses markedly.", "Coordinates of k are in the reciprocal axes of the conventional cell."], "caution": "The crystal's structure or ground state is in some doubt; see the notes after the results.", "values": {"electron_mass_mₑ": 0.19, "electron_masses_by_direction_mₑ": {"at 5° from a": 0.11, "along b": 0.18, "at 5° from the normal to the ab plane": 0.93}, "electron_density_of_states_mass_mₑ": 0.31, "effective_density_of_conduction_states_at_300_K_per_cm3": 4.3e+18, "conduction_bottom_at": "zone-boundary point k = (1, 0, −0.5)", "distance_to_the_next_conduction_band_eV": 0.09, "hole_mass_mₑ": 0.098, "hole_masses_by_direction_mₑ": {"at 7° from a": 0.071, "along b": 0.086, "at 7° from the normal to the ab plane": 0.2}, "hole_density_of_states_mass_mₑ": 0.098, "effective_density_of_valence_states_at_300_K_per_cm3": 7.7e+17, "valence_top_at": "zone-boundary point k = (1, 0, −0.5)", "distance_to_the_next_valence_band_eV": 1.43}, "structure": {"cell": {"a": 8.396, "b": 8.285, "c": 5.557, "beta": 91.72}, "sites": [["Rb", "2a", 0, 0, 0], ["Ge", "2a", 0.514, 0, 0.4628], ["I", "4b", 0.2396, 0.2512, 0.5065], ["Br", "2a", 0.4918, 0, 0.0143]], "relaxed_in": "r²SCAN+rVV10", "starting_structure": "a calculated one, made by putting other elements into a structure from the Materials Project or the Crystallography Open Database and relaxing it with the learned potential PET-OMat"}, "ground_state": {"method": "r²SCAN+rVV10", "program": "dft", "energy_above_hull_meV_per_atom": 31, "magnetic_order": "none"}, "notes_on_the_results": {"notes": ["The remaining notes are on the crystal's structure and ground state.", "The crystal's relaxation moved far from the starting structure.", "At its size, the gap in r²SCAN+rVV10 is typically 20 to 40% too narrow, by our tests, and can be under half the real one."]}, "run_times": {"this_property": ["r²SCAN+rVV10 single point with band energies (5 atoms, 48 k-points, bands at 78 k-points): 18 s on 4 vCPUs (Intel Xeon).", "r²SCAN+rVV10 single point with band energies, 4 runs (5 atoms, 48 k-points): from 6 s (bands at 261 k-points) to 21 s (bands at 320 k-points) on 16 vCPUs, summing to 47 s.", "BoltzTraP2, band interpolation and Boltzmann transport (5 atoms, 3 bands, 583 irreducible k-points): 7 s on 4 vCPUs (AMD EPYC).", "Together these used 14 vCPU-minutes."]}}